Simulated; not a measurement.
{"formula": "Sc2TaRh5B2", "space_group": "P4/mbm", "property": "electric field gradients and quadrupole couplings", "method": {"name": "r²SCAN", "program": "dft", "known_error": "In our tests on 74 crystals, 83 quadrupole couplings of various elements lay typically 10% from the measured ones, and within 25% four times in five, though small ones can be far off."}, "notes": ["The gradients are for atoms at rest. Vzz is the tensor's principal value of largest size. A coupling is the size of eQVzz/h, for the isotope's tabulated quadrupole moment Q (Stone, IAEA, INDC(NDS)-0833, 2021). A site's number counts its element's sites in the structure's order.", "Spin–orbit coupling is left out, which can move the gradients at and beside Ta. In our tests it moved some heavy elements' by next to nothing, and Bi's in Bi₂Se₃ by over half."], "caution": "Some of these results are doubtful; see the notes after them.", "structure": {"cell": {"a": 9.238, "c": 3.212}, "sites": [["Sc", "4g", 0.1741, 0.6741, 0], ["Ta", "2a", 0, 0, 0], ["Rh", "2c", 0, 0.5, 0.5], ["Rh", "8j", 0.0716, 0.2181, 0.5], ["B", "4g", 0.3799, 0.8799, 0]], "relaxed_in": "r²SCAN", "starting_structure": "a calculated one from the Alexandria database"}, "values": {"sites": {"Sc": {"Vzz_1e21_V_per_m2": -0.82, "asymmetry": 0.33, "isotope": "45Sc", "quadrupole_coupling_size_MHz": 4.34, "highest_NQR_line_MHz": 0.919}, "Ta": {"Vzz_1e21_V_per_m2": -1.84, "asymmetry": 0.0, "isotope": "181Ta", "quadrupole_coupling_size_MHz": 141, "highest_NQR_line_MHz": 30.3}, "Rh1": {"Vzz_1e21_V_per_m2": -6.34, "asymmetry": 0.1}, "Rh2": {"Vzz_1e21_V_per_m2": 4.32, "asymmetry": 0.56}, "B": {"Vzz_1e21_V_per_m2": -0.4, "asymmetry": 0.1, "Vzz_axis": "along c", "isotope": "11B", "quadrupole_coupling_size_MHz": 0.395, "highest_NQR_line_MHz": 0.198}}}, "ground_state": {"method": "r²SCAN", "program": "dft", "energy_above_hull_meV_per_atom": 21, "magnetic_order": "none"}, "notes_on_the_results": {"notes": ["By Löwdin's projections, B's p orbital along the axis of Vzz holds 0.89 electrons, and the two across it 0.87 each on average. These counts move charge from anions to cations, so they compare only between sites with like neighbours, and to about 0.03 electron. In our tests an imbalance of under 0.2 electron followed the gradient poorly.", "At Sc, Ta, Rh1 and Rh2, a coarser mesh of k-points may change the gradient by up to a quarter, or by 0.04 × 10²¹ V/m² where it is small."]}, "run_times": {"this_property": ["r²SCAN single point with electric field gradients, 2 runs (20 atoms): 18 s (324 k-points) and 24 s (650 k-points) on 16 vCPUs (Intel Xeon).", "r²SCAN single point (20 atoms, 324 k-points): 18 s on 16 vCPUs (AMD EPYC).", "Together these used 16 vCPU-minutes."]}}